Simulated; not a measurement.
{"formula": "Ca2YbSbO6", "space_group": "Pc", "property": "band gap", "method": {"name": "HSE06, without phonons or spin–orbit coupling", "program": "dft", "known_error": "We have no test on such magnets, and in our tests on 44 magnetic insulators of 3d metals HSE06 missed the measured gap by 0.7 eV on average."}, "notes": ["The least direct gap is taken within one spin.", "Spin–orbit coupling, which is left out, splits a partly filled f shell, and may change this gap markedly.", "Coordinates of k are in the reciprocal axes of the conventional cell.", "The remaining notes are on the crystal's structure and ground state.", "r²SCAN binds trivalent Yb too weakly, by about 0.6 eV for each Yb atom beyond its usual error, and divalent YbCl₂ by 0.4, in our tests against measurement. It also puts Yb's filled 4f levels too high, which narrows the gap of a compound of divalent Yb or closes it.", "r²SCAN can choose the wrong magnetic order, or give one to a crystal that really has none."], "caution": "The crystal's structure or ground state is in some doubt; see the notes after the results.", "structure": {"cell": {"a": 5.533, "b": 5.817, "c": 9.692, "beta": 123.83}, "sites": [["Ca", "2a", 0, 0.2017, 0], ["Ca", "2a", 0.2292, 0.2515, 0.7437], ["Yb", "2a", 0.4483, 0.3055, 0.4763], ["Sb", "2a", 0.7349, 0.2394, 0.2501], ["O", "2a", 0.009, 0.4923, 0.8401], ["O", "2a", 0.0891, 0.0659, 0.3107], ["O", "2a", 0.395, 0.4089, 0.2132], ["O", "2a", 0.5092, 0.0571, 0.6705], ["O", "2a", 0.6231, 0.3289, 0.024], ["O", "2a", 0.822, 0.1733, 0.4776]], "relaxed_in": "r²SCAN", "starting_structure": "a guess, made by putting other elements into another crystal's structure, and relaxing or resizing it with learned potentials"}, "values": {"band_gap_eV": 4.59, "gap_type": "indirect, but nearly direct", "valence_top_at": "zone-boundary point k = (0.5, 0, 0)", "conduction_bottom_at": "zone-boundary point k = (0.5, 0.5, 0)", "least_direct_gap_eV": 4.61, "least_direct_gap_at": "zone-boundary point k = (0.5, 0, 0)", "band_gap_with_spin_orbit_eV": null}, "ground_state": {"method": "r²SCAN", "program": "dft", "energy_above_hull_meV_per_atom": 0, "band_gap_eV": 0.94, "band_gap_with_spin_orbit_eV": 0.76, "magnetic_order": "ferromagnetic", "kind_of_order_is_decided_in_this_method": false}, "notes_on_the_results": {"notes": ["Both edges belong to the minority spin.", "HSE06 with spin–orbit coupling isn't set up here for magnets. The change that the coupling makes in r²SCAN would leave a gap of 4.41 eV, but what it does to this partly filled shell there needn't hold in HSE06.", "The remaining notes are on the crystal's structure and ground state.", "The magnetic order is undecided, since the lowest states are too close to rank with confidence."]}, "run_times": {"this_property": ["HSE06 single point with band energies (20 atoms, 36 k-points, bands at 9 k-points, spin-polarised): 29 min on 16 vCPUs (Intel Xeon)."]}}